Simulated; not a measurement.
{"formula": "C15H15MnN5O4", "space_group": "P-1", "property": "relaxed structure and formation energy", "method": {"name": "r²SCAN+rVV10", "program": "dft", "known_error": "On molecular and organic crystals with hydrogen in our tests, none with a Hubbard U, it put 14 formation energies 0.1 eV per atom below their measured enthalpies, and made volumes 5% too small, on average. Its competing phases and elements may have used any of our builds. Put on one zero, their energies agreed within 0.13 meV per atom in nine of ten, but about one magnetic run in fifty ended in another state."}, "notes": ["The hull is built from a list of measured and predicted phases of these elements, in the same method. Most of those were relaxed by a learned potential and then loosely by DFT, which in a few left the potential's cell as it was.", "In our tests the cohesive energies of 22 transition metals missed by 0.4 eV per atom on average, and a compound carries its elements' errors in proportion.", "The formation energy leaves out zero-point energy, which matters with so much hydrogen, and in our tests those of compounds rich in N–H bonds lay 0.06 to 0.19 eV per atom below their measured enthalpies.", "The cohesive energy is relative to free atoms, and not to free molecules.", "An organic compound can lie far above the hull and still keep, since its bonds change only over high barriers.", "The groups are judged by their atoms' distances, and leave out bonds to metals.", "A label such as C1 counts that element's sites, in the structure's order.", "The formation energy is relative to antiferromagnetic δ-Mn (lower in r²SCAN+rVV10 than its usual form), graphite, O₂ molecules, N₂ molecules and H₂ molecules.", "Our list of phases has no other structure of this formula, so none was compared.", "Without a U, the gap in r²SCAN+rVV10 of a compound with moments on an open d shell can be several times too narrow.", "r²SCAN+rVV10 can choose the wrong magnetic order, or give one to a crystal that really has none."], "caution": "Some of these results are doubtful; see the notes after them.", "structure": {"cell": {"a": 8.27, "b": 9.027, "c": 10.628, "alpha": 95.36, "beta": 92.73, "gamma": 107.25}, "sites": [["Mn", "2i", 0.1692, 0.3942, 0.3167], ["C", "2i", 0.0442, 0.8049, 0.5343], ["C", "2i", 0.0175, 0.7097, 0.9513], ["C", "2i", 0.0483, 0.1374, 0.8741], ["C", "2i", 0.0533, 0.7766, 0.077], ["C", "2i", 0.1541, 0.8617, 0.4287], ["C", "2i", 0.1124, 0.6168, 0.8875], ["C", "2i", 0.1799, 0.1187, 0.9507], ["C", "2i", 0.2063, 0.1874, 0.0758], ["C", "2i", 0.2588, 0.5803, 0.9274], ["C", "2i", 0.2904, 0.4915, 0.8241], ["C", "2i", 0.3383, 0.177, 0.1669], ["C", "2i", 0.4225, 0.6565, 0.3418], ["C", "2i", 0.4442, 0.8605, 0.7267], ["C", "2i", 0.4146, 0.2115, 0.6346], ["C", "2i", 0.4523, 0.0888, 0.162], ["O", "2i", 0.0744, 0.8799, 0.6413], ["O", "2i", 0.0796, 0.3228, 0.4906], ["O", "2i", 0.3527, 0.6104, 0.2321], ["O", "2i", 0.3575, 0.5898, 0.4366], ["N", "2i", 0.0586, 0.5536, 0.7675], ["N", "2i", 0.1099, 0.272, 0.122], ["N", "2i", 0.1687, 0.4786, 0.731], ["N", "2i", 0.3678, 0.272, 0.2763], ["N", "2i", 0.4996, 0.7524, 0.6616], ["H", "2i", 0.0255, 0.0822, 0.7773], ["H", "2i", 0.1365, 0.9711, 0.4041], ["H", "2i", 0.157, 0.7592, 0.1341], ["H", "2i", 0.1259, 0.7762, 0.3452], ["H", "2i", 0.1471, 0.4186, 0.6406], ["H", "2i", 0.2872, 0.8867, 0.4622], ["H", "2i", 0.2582, 0.0495, 0.9147], ["H", "2i", 0.3293, 0.6117, 0.0191], ["H", "2i", 0.3331, 0.889, 0.6923], ["H", "2i", 0.3191, 0.2473, 0.5811], ["H", "2i", 0.3911, 0.4395, 0.8115], ["H", "2i", 0.3664, 0.171, 0.7226], ["H", "2i", 0.4467, 0.685, 0.5758], ["H", "2i", 0.4358, 0.1142, 0.5759], ["H", "2i", 0.4569, -0.001, 0.0893]], "relaxed_in": "r²SCAN+rVV10", "before_relaxation": {"source": "a measured one from the Crystallography Open Database", "space_group": "P-1", "cell": {"a": 8.239, "b": 9.432, "c": 11.081, "alpha": 98.32, "beta": 95.01, "gamma": 106.11}, "sites": [["Mn", "2i", 0.1747, 0.3998, 0.3171], ["C", "2i", 0.0068, 0.7821, 0.5409], ["C", "2i", 0.0182, 0.7054, 0.9524], ["C", "2i", 0.0374, 0.1335, 0.8808], ["C", "2i", 0.0618, 0.7777, 0.0735], ["C", "2i", 0.1025, 0.8515, 0.4433], ["C", "2i", 0.1123, 0.6113, 0.8884], ["C", "2i", 0.1738, 0.1213, 0.9548], ["C", "2i", 0.2087, 0.1962, 0.075], ["C", "2i", 0.2569, 0.5726, 0.933], ["C", "2i", 0.2896, 0.4885, 0.83], ["C", "2i", 0.348, 0.1925, 0.1657], ["C", "2i", 0.4129, 0.6649, 0.3373], ["C", "2i", 0.426, 0.8355, 0.7302], ["C", "2i", 0.4387, 0.1937, 0.6323], ["C", "2i", 0.4715, 0.1183, 0.1587], ["O", "2i", 0.0389, 0.8469, 0.6498], ["O", "2i", 0.1077, 0.3442, 0.4922], ["O", "2i", 0.3498, 0.6097, 0.2299], ["O", "2i", 0.3561, 0.6034, 0.4264], ["N", "2i", 0.06, 0.5541, 0.7697], ["N", "2i", 0.1132, 0.281, 0.1217], ["N", "2i", 0.1715, 0.4796, 0.7357], ["N", "2i", 0.3712, 0.2781, 0.2766], ["N", "2i", 0.4887, 0.7405, 0.6608], ["H", "2i", 0.0109, 0.0824, 0.7999], ["H", "2i", 0.0234, 0.8668, 0.3812], ["H", "2i", 0.1538, 0.7676, 0.1229], ["H", "2i", 0.162, 0.7858, 0.4065], ["H", "2i", 0.1673, 0.4323, 0.6625], ["H", "2i", 0.183, 0.9461, 0.4803], ["H", "2i", 0.2413, 0.0638, 0.9244], ["H", "2i", 0.3158, 0.5975, 0.0123], ["H", "2i", 0.3304, 0.8647, 0.7074], ["H", "2i", 0.3432, 0.214, 0.59], ["H", "2i", 0.3783, 0.4455, 0.8268], ["H", "2i", 0.4081, 0.1593, 0.7069], ["H", "2i", 0.4463, 0.6971, 0.5865], ["H", "2i", 0.4706, 0.1177, 0.5806], ["H", "2i", 0.4825, 0.0508, 0.0922]]}}, "values": {"formation_energy_eV_per_atom": -0.285, "energy_above_hull_meV_per_atom": 192, "cohesive_energy_eV_per_atom": 5.02, "band_gap_eV": 2.01, "gap_is_direct": true, "least_direct_gap_eV": 2.01, "density_g_per_cm3": 1.7, "volume_Å3_per_atom": 9.4, "magnetic_order": "antiferromagnetic", "kind_of_order_is_decided_in_this_method": false, "net_moment_μB_per_formula_unit": 0.0, "covalent_groups_of_non_metals_per_formula_unit": {"C2H3O2": 2, "C11H9N5": 1}, "dimensions_of_bonding": 0, "is_polar": false, "nearest_neighbours_Å": {"N–H": 1.04, "C–H": 1.08, "C–O": 1.24, "C–N": 1.34, "N–N": 1.34, "Mn–O": 2.11}, "neighbours": {"Mn": "4 O (3 at 2.11 to 2.37 and 1 at 2.78 Å) and 3 N (1 at 2.21, 1 at 2.24 and 1 at 2.27 Å)", "C1 and C12": "2 O at 1.24 to 1.29 Å (120 to 122° apart) and 1 C at 1.50 to 1.51 Å", "C2, C6, C8 and C11": "1 N at 1.34 to 1.35 Å and 2 C at 1.39 to 1.45 Å", "C3, C4, C7, C9 and C15": "1 H at 1.08 Å and 2 C at 1.38 to 1.40 Å (C–C–C 104 to 120°)", "C5 and C14": "3 H at 1.09 Å and 1 C at 1.50 to 1.51 Å", "C10 and C13": "1 H at 1.08 Å, 1 N at 1.35 Å and 1 C at 1.38 Å (N–C–C 107 to 108°)", "O1": "1 C at 1.24 Å and 1 Mn at 2.78 Å (C–O–Mn 78°)", "O2 and O4": "1 C at 1.28 to 1.29 Å and 1 Mn at 2.11 to 2.22 Å (C–O–Mn 94 to 108°)", "O3": "1 C at 1.25 Å and 1 Mn at 2.37 Å (C–O–Mn 88°)", "N1 and N4": "1 N at 1.34 Å, 1 C at 1.34 to 1.35 Å (N–N–C 106°) and 1 Mn at 2.24 to 2.27 Å", "N2": "2 C at 1.34 Å (120° apart) and 1 Mn at 2.21 Å", "N3 and N5": "1 H at 1.04 to 1.05 Å, 1 N at 1.34 Å and 1 C at 1.35 Å (N–N–C 112°)", "H1, H2, H3, H4, H6, H7, H8, H9, H10, H11, H12, H14 and H15": "1 C at 1.08 to 1.09 Å", "H5 and H13": "1 N at 1.04 to 1.05 Å, facing 1 O at 1.66 to 1.72 Å (N–H···O 171 to 175°)"}, "shortest_distances_of_other_pairs_Å": {"Mn–C": 2.64}, "lowest_mixture_of_other_formulas": [{"formula": "NH4CH2O2N", "space_group": "Ibam", "share_of_atoms": 0.367, "formation_energy_eV_per_atom": -0.731, "structure_is_from": "the Materials Project"}, {"formula": "C", "share_of_atoms": 0.342}, {"formula": "NH3", "space_group": "P2_13", "share_of_atoms": 0.233, "formation_energy_eV_per_atom": -0.365, "structure_is_from": "the Materials Project"}, {"formula": "Mn3O4", "space_group": "I4_1/amd", "share_of_atoms": 0.058, "formation_energy_eV_per_atom": -2.125}], "energy_above_that_mixture_meV_per_atom": 192}, "measured": ["The calculation began from the structure of COD 2229699 (Yu and Li, Acta Crystallographica E, 2011, doi:10.1107/S1600536811010506)."], "notes_on_the_results": {"notes": ["DFT reaches this structure both by itself and after a learned potential has taken the relaxation's first steps. No distortion of lower symmetry was looked for, except any that an order of spins or orbitals brings, so the crystal may be unstable against one.", "The lowest orders that were compared lie within 1 meV per magnetic atom of each other, so in this method the crystal would order only below about 10 K, if at all, unless other pairs of spins couple more strongly.", "The crystal's relaxation moved far from the starting structure.", "Its volume ends 7% smaller than in the measured structure from which it began. The calculation leaves out thermal and zero-point expansion.", "The strongest bonds, judged by their lengths, form separate MnC₁₅O₄N₅H₁₅ groups, and the shortest contact between those is O–H at 1.66 Å. Between atoms other than H it is O–N at 2.70 Å.", "The magnetic order is undecided, since the lowest states are too close to rank with confidence.", "The gap depends on the order: in r²SCAN+rVV10 and on the same k-points, another state, with a net moment of 5.0 μB per formula unit, has a gap that is 0.08 eV narrower.", "The band gap is direct, at the zone-boundary point k = (0, 0, 0.5). The valence bands are as high at Γ, to within 0.01 eV. Here k is in the reciprocal axes of the conventional cell."]}, "run_times": {"relaxation_and_ground_state": ["The learned potential PET-OMat, first guess at the structure, which DFT may not use (80 atoms): 64 s on 4 vCPUs (AMD EPYC).", "r²SCAN+rVV10 single point, 28 runs (spin-polarised): from 8 s (80 atoms, 12 k-points, light settings) to 3.1 min (80 atoms, 60 k-points, light settings) on 16 vCPUs, summing to 18 min.", "r²SCAN+rVV10 relaxation, 8 runs (80 atoms, spin-polarised): from 18 s (8 k-points, 2 steps) to 2.5 min (60 k-points, 2 steps) on 16 vCPUs, summing to 10 min.", "r²SCAN+rVV10 single point with band energies, 2 runs (80 atoms, 60 k-points, spin-polarised): 80 s (bands at 16 k-points) and 3.2 min (bands at 65 k-points) on 16 vCPUs (Intel Xeon).", "Together these used 8.7 vCPU-hours."]}}